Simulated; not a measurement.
{"formula": "ZrTcSb", "space_group": "I4/mmm", "property": "optical response and colour of a metal", "method": {"name": "r²SCAN", "program": "dft", "known_error": "In our tests on 21 metals, its reflectance near 633 nm missed the measured one by 4 percentage points in the median, but by 19 to 28 in copper, TiN and AuAl₂, and in an earlier test by 38 in VN."}, "notes": ["The spectrum is that of independent particles, without local fields or spin–orbit coupling. The free electrons' damping isn't calculated, but taken as 0.1 eV. The transitions between bands are smeared by 0.1 eV, and their lifetimes, which would smooth peaks and dips, are left out.", "A reflectance is a flat surface's at normal incidence, and the colour is that of its mirror reflection in daylight. They and ε are means over polarisations. The film is free-standing and has that mean ε, and the sunlight is AM1.5G. The sphere is far smaller than the wavelength, and a value for a range is a mean over photon energy.", "The lowest plasmon is taken as the first energy at which ε₁ rises through zero with an ε₂ under 2, or under 5 if that zero is sharp. The strongest peak of energy loss can lie far higher. Over 8 eV ε₁ often grazes zero, so the plasmon can be many eV wide, and another zero could have counted. Its energy hasn't been tested against measurement."], "structure": {"cell": {"a": 4.319, "c": 13.176}, "sites": [["Zr", "4e", 0, 0, 0.1348], ["Tc", "4c", 0, 0.5, 0], ["Sb", "4e", 0, 0, 0.3661]], "relaxed_in": "r²SCAN", "starting_structure": "a guess, made by putting other elements into another crystal's structure, and relaxing or resizing it with learned potentials"}, "values": {"unscreened_plasma_energy_of_free_electrons_eV": 3.7, "least_unscreened_plasma_energy_over_polarisations_eV": 2.44, "polarisation_of_plasmon_and_onset": "across c", "lowest_plasmon_eV": 18.96, "interband_onset_eV": null, "reflectance_percent": {"450 nm": 48, "550 nm": 46, "633 nm": 46, "650 nm": 46}, "permittivity_at_633_nm": {"ε1": 11, "ε2": 18}, "interband_ε2": {"0.5 eV": 39, "0.75 eV": 26, "1 eV": 17, "1.25 eV": 12, "1.5 eV": 11, "2 eV": 18, "3 eV": 18, "5 eV": 12}, "colour_CIELAB": {"L*": 73, "a*": 3, "b*": -2, "C*": 3}, "sunlight_absorbed_by_an_opaque_piece_percent": 51, "daylight_through_a_10_nm_film_percent": 25, "width_of_hyperbolic_range_eV": 0.0, "absorption_of_a_small_sphere_in_water_um2_per_um3": {"400 to 700 nm": 9.9, "700 to 1350 nm": 6.2}, "mean_interband_ε2_from_800_to_2500_nm": 20}, "ground_state": {"method": "r²SCAN", "program": "dft", "energy_above_hull_meV_per_atom": 0, "magnetic_order": "none"}, "notes_on_the_results": {"notes": ["The free electrons' plasma energy is 3.70 eV (4.2 across c and 2.4 along c). The plasmon is given for light polarised across c, where the crystal conducts best. That polarisation's ε₁ first rises through zero at 1.33 eV, but with an ε₂ of 13 that is too damped to count as a plasmon. The lowest zero that is sharp, or has little loss, is the plasmon at 18.96 eV.", "Up to 8 eV, the mean ε₂ of the transitions between bands has local peaks of 19 at 2.8 eV and 12 at 6.2 eV. For light polarised across c, the ε₂ of the transitions between bands is already over 1 at 0.3 eV, the lowest energy that is looked at, so no onset is given. A clear window, in which it stays under 1 just above the plasmon, is looked for only where the plasmon lies under 5 eV.", "At 633 nm, by axis, ε is 10 + 14i across c and 13 + 26i along c. Depending on the polarisation, it reflects 43% across c and 53% along c, a contrast of 11 points by the unrounded values.", "Between 0.5 and 5 eV, a small sphere of it in water absorbs with its most prominent peak at 1.32 eV, where its cross-section for each volume is 7.9 μm² per μm³ and ε is −0.30 + 13i for the polarisation that absorbs most. By 5 eV that cross-section has risen further, to 48. The sphere's plasmon needs ε₁ near −3.5 and a small ε₂.", "From 3.95 eV to 5.11 eV, ε₁ is negative for one polarisation and positive for another, and that is the widest of several such stretches. But to count as hyperbolic it has to be larger in size than ε₂ in both, and no such range is 0.05 eV wide. Within that stretch it comes nearest at 4.64 eV, where ε is −4.2 + 11i across c and 4.8 + 14i along c."]}, "run_times": {"this_property": ["r²SCAN single point with independent-particle optics (6 atoms, 512 k-points, 100 bands, k·p interpolation between the k-points): 64 s on 4 vCPUs (Intel Xeon)."]}}